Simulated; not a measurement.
{"material": "amorphous Si₀.₉Ti₀.₁O₁.₇₁N₀.₁₉ on GaN", "family": "amorphous insulators on GaN and silicon carbide", "design": {"channel": "GaN", "host": "Si", "guest": "Ti", "share": 0.1, "nitrogen": 0.1}, "what": "one cell of amorphous Si₀.₉Ti₀.₁O₁.₇₁N₀.₁₉", "formula": "Ti4N8O68Si36", "method": "Quenched from the melt with the learned potential PET-MAD, which also gave the vibrations, and relaxed with its cell in r²SCAN (our DFT code). The gap with vibrations is from one snapshot, so its difference from the gap at rest is noisy. A gap is at Γ. It passes over one filled level for every 20 anions, and up to as many empty ones that are spread over fewer than ten atoms. The optical permittivity is from r²SCAN in VASP.", "check_against_measurements": {"summary": "Barriers for holes were compared with 18 photoemission values from three groups, mostly of simple oxides on GaN. A change of insulator within one group's values was 0.63 eV off, against 1.03 eV for predicting no change, but among the metal oxides alone it was hardly better than predicting no change. Barriers for electrons failed the same check (1.6 eV off, no better than no change), and oxynitrides, the interface's own dipole and the other properties are unchecked.", "properties": {"barrier for holes": {"bar": "missed, with an error in a change of 0.63 eV, where 0.5 was allowed and predicting no change gives 1.03", "least_change_taken_as_resolved": "0.65 eV"}}, "failed": {"barrier for electrons": "an error in a change of 1.63 eV, against a bar of 0.50 and 1.60 for predicting no change"}}, "known_limit": "Against 12 measured cases on GaN and SiC, ten of this method's conduction edges were within about 0.8 eV, as often high as low. MgO's was about 3 eV too low, and that of an oxide of Al and Ti 1.5 eV too high. So a change in the barrier for electrons between insulators was no better than predicting none.", "caveats": ["By our own rule, a cell is partly crystallised if its cations' strongest Bragg peak is over half a perfect crystal's. Glassy ones have 0.15 to 0.4 of it, and some lie between.", "The hybrid's gaps of these glasses can miss those of real films by about 2 eV either way. Silica's is 9.9 eV against a measured 8.9 (Afanas'ev and Stesmans, 2000), and MgO's barriers on GaN are 2.3 eV for holes and 0.1 for electrons, against a measured 1.2 and 2.8 (Supardan and colleagues, 2019)."], "quench_ps": 14.1, "partly_crystallised": false, "density_g_cm3": 2.382, "optical_permittivity_zz": 2.455, "gap_ev": {"r2scan": 4.061, "hse06": 5.279, "dielectric_dependent_pbe0": 7.639, "dielectric_dependent_pbe0_with_vibrations": 6.92}, "cations": {"Si": {"anions_around": 4.0, "median_bond_angstrom": 1.626}, "Ti": {"anions_around": 4.5, "median_bond_angstrom": 1.831}}, "largest_force_left_ev_angstrom": 0.019, "structure_from_learned_potential": {"lattice_angstrom": [[11.894, 0.0, 0.0], [0.0, 11.894, 0.0], [0.0, 0.0, 11.894]], "sites_fractional": [["O", 0.7919, 0.2923, 0.172], ["N", 0.0638, 0.3519, 0.8816], ["O", 0.6876, 0.6235, 0.4095], ["O", 0.4234, 0.339, 0.0752], ["Si", 0.2093, 0.596, 0.4894], ["O", 0.6173, 0.2796, 0.983], ["O", 0.5333, 0.0424, 0.9948], ["Si", 0.9028, 0.9788, 0.1375], ["Si", 0.7866, 0.2431, 0.7654], ["Si", 0.5995, 0.8743, 0.5117], ["O", 0.2338, 0.1981, 0.8163], ["Si", 0.5986, 0.6469, 0.9846], ["Si", 0.0996, 0.959, 0.292], ["O", 0.3992, 0.8866, 0.0867], ["Si", 0.9441, 0.0813, 0.6947], ["O", 0.7928, 0.3877, 0.3644], ["Si", 0.7837, 0.7189, 0.4232], ["Si", 0.7417, 0.3971, 0.2403], ["Si", 0.9358, 0.3383, 0.949], ["Si", 0.9389, 0.0708, 0.4468], ["O", 0.2757, 0.4991, 0.1758], ["O", 0.8508, 0.1745, 0.669], ["O", 0.8942, 0.1067, 0.1806], ["O", 0.8982, 0.7097, 0.3414], ["Si", 0.2848, 0.8549, 0.7409], ["Si", 0.1126, 0.2515, 0.7875], ["O", 0.3925, 0.0979, 0.1601], ["N", 0.7002, 0.839, 0.4087], ["O", 0.6043, 0.3785, 0.2321], ["O", 0.336, 0.7096, 0.2016], ["O", 0.3966, 0.7954, 0.6886], ["Si", 0.901, 0.3148, 0.4068], ["O", 0.0275, 0.9389, 0.1769], ["O", 0.3999, 0.3292, 0.2969], ["O", 0.31, 0.0559, 0.9704], ["N", 0.1061, 0.6498, 0.2375], ["Si", 0.4297, 0.7154, 0.5798], ["Si", 0.4067, 0.7513, 0.0923], ["N", 0.5379, 0.4476, 0.4443], ["O", 0.8959, 0.9753, 0.0029], ["O", 0.4806, 0.8072, 0.49], ["O", 0.9794, 0.036, 0.572], ["O", 0.0393, 0.1376, 0.7723], ["O", 0.3048, 0.6606, 0.5609], ["O", 0.2258, 0.1987, 0.2693], ["Si", 0.894, 0.6682, 0.661], ["O", 0.8545, 0.984, 0.391], ["O", 0.6738, 0.1719, 0.7896], ["O", 0.926, 0.6455, 0.0903], ["O", 0.5553, 0.5174, 0.9935], ["N", 0.9921, 0.2882, 0.2914], ["O", 0.2329, 0.9795, 0.2671], ["Ti", 0.5595, 0.3867, 0.0683], ["Si", 0.1513, 0.4241, 0.9741], ["O", 0.2142, 0.3291, 0.0481], ["O", 0.869, 0.1879, 0.444], ["Ti", 0.6806, 0.7823, 0.7769], ["N", 0.0599, 0.0769, 0.3663], ["O", 0.091, 0.6603, 0.4629], ["O", 0.3547, 0.69, 0.9826], ["O", 0.7982, 0.9129, 0.198], ["Si", 0.5473, 0.0869, 0.391], ["Si", 0.8265, 0.5594, 0.0565], ["O", 0.7335, 0.6387, 0.0004], ["Si", 0.0876, 0.8011, 0.7686], ["O", 0.1359, 0.6944, 0.0206], ["O", 0.0783, 0.8459, 0.3624], ["O", 0.8653, 0.454, 0.9775], ["N", 0.2138, 0.7528, 0.8222], ["O", 0.9762, 0.2736, 0.062], ["O", 0.5695, 0.2209, 0.3949], ["O", 0.8538, 0.2525, 0.8836], ["O", 0.1153, 0.3143, 0.6687], ["O", 0.5386, 0.7157, 0.0874], ["Si", 0.7439, 0.9442, 0.3212], ["Si", 0.0884, 0.371, 0.5506], ["Si", 0.1061, 0.2112, 0.3433], ["Si", 0.2494, 0.6132, 0.246], ["O", 0.013, 0.7247, 0.6874], ["O", 0.4413, 0.1665, 0.826], ["Si", 0.9168, 0.2386, 0.1763], ["Si", 0.3226, 0.0994, 0.8419], ["O", 0.0719, 0.4912, 0.0647], ["Si", 0.5205, 0.3462, 0.3585], ["O", 0.7946, 0.6902, 0.7509], ["Si", 0.8401, 0.443, 0.6152], ["O", 0.2752, 0.5778, 0.3725], ["O", 0.4102, 0.0742, 0.3694], ["O", 0.7593, 0.8631, 0.8798], ["Si", 0.6153, 0.5441, 0.501], ["Ti", 0.5711, 0.1599, 0.8999], ["O", 0.8864, 0.9866, 0.7697], ["Si", 0.0585, 0.6213, 0.1045], ["O", 0.1345, 0.2808, 0.4566], ["N", 0.9442, 0.3851, 0.5239], ["O", 0.5334, 0.6245, 0.5871], ["O", 0.001, 0.8389, 0.8685], ["O", 0.578, 0.7067, 0.8639], ["O", 0.9208, 0.5363, 0.6714], ["O", 0.6421, 0.8478, 0.6405], ["Si", 0.2329, 0.6614, 0.9296], ["O", 0.223, 0.5242, 0.9098], ["O", 0.6393, 0.0327, 0.3015], ["O", 0.77, 0.5098, 0.1718], ["Si", 0.8863, 0.9128, 0.883], ["Si", 0.3171, 0.0863, 0.2714], ["Si", 0.0367, 0.7157, 0.35], ["O", 0.7273, 0.5005, 0.5701], ["O", 0.5733, 0.0098, 0.5014], ["O", 0.8457, 0.7149, 0.5443], ["Ti", 0.3071, 0.3507, 0.1721], ["O", 0.1681, 0.4803, 0.5459], ["O", 0.7853, 0.3671, 0.7143], ["O", 0.1592, 0.8878, 0.686], ["O", 0.3278, 0.9815, 0.7734], ["Si", 0.4116, 0.0167, 0.0518]]}, "structure_after_r2scan": {"lattice_angstrom": [[11.591, 0.207, 0.239], [0.207, 11.872, 0.007], [0.239, 0.007, 12.182]], "sites_fractional": [["O", 0.7928, 0.297, 0.173], ["N", 0.0773, 0.3495, 0.8838], ["O", 0.6861, 0.6215, 0.4161], ["O", 0.4418, 0.3378, 0.0885], ["Si", 0.2086, 0.5943, 0.4816], ["O", 0.6272, 0.2809, 0.9732], ["O", 0.5474, 0.0419, 0.9936], ["Si", 0.902, 0.9776, 0.1391], ["Si", 0.8032, 0.2452, 0.7704], ["Si", 0.5873, 0.8773, 0.5155], ["O", 0.2579, 0.2123, 0.8039], ["Si", 0.5999, 0.6467, 0.9788], ["Si", 0.1002, 0.9553, 0.286], ["O", 0.3962, 0.8912, 0.0729], ["Si", 0.968, 0.082, 0.6957], ["O", 0.789, 0.3924, 0.3618], ["Si", 0.7787, 0.7182, 0.4289], ["Si", 0.7326, 0.3977, 0.2443], ["Si", 0.9469, 0.3345, 0.9534], ["Si", 0.9383, 0.0689, 0.4522], ["O", 0.2844, 0.504, 0.17], ["O", 0.883, 0.1884, 0.6742], ["O", 0.8919, 0.1067, 0.1802], ["O", 0.8935, 0.7095, 0.3436], ["Si", 0.2743, 0.8569, 0.7493], ["Si", 0.1277, 0.2564, 0.7804], ["O", 0.4003, 0.0952, 0.1576], ["N", 0.6945, 0.8404, 0.4152], ["O", 0.5959, 0.371, 0.2391], ["O", 0.3316, 0.7182, 0.1961], ["O", 0.3844, 0.7931, 0.6881], ["Si", 0.8972, 0.3158, 0.4075], ["O", 0.0321, 0.9386, 0.1723], ["O", 0.3854, 0.3356, 0.3037], ["O", 0.3212, 0.0739, 0.9675], ["N", 0.1043, 0.6437, 0.2372], ["Si", 0.4188, 0.7153, 0.5797], ["Si", 0.4028, 0.7563, 0.0858], ["N", 0.5293, 0.4518, 0.4414], ["O", 0.8863, 0.969, 0.0084], ["O", 0.4699, 0.8087, 0.4932], ["O", 0.9836, 0.0311, 0.5722], ["O", 0.0717, 0.134, 0.762], ["O", 0.2947, 0.6601, 0.5581], ["O", 0.2244, 0.1943, 0.2635], ["Si", 0.8914, 0.6695, 0.6596], ["O", 0.8517, 0.9839, 0.402], ["O", 0.6994, 0.1598, 0.7926], ["O", 0.9176, 0.6316, 0.1085], ["O", 0.5603, 0.5164, 0.9887], ["N", 0.9907, 0.2856, 0.2913], ["O", 0.2367, 0.9736, 0.2572], ["Ti", 0.5785, 0.3882, 0.0671], ["Si", 0.1634, 0.4211, 0.9733], ["O", 0.2334, 0.3283, 0.0435], ["O", 0.8668, 0.1899, 0.45], ["Ti", 0.6709, 0.7961, 0.776], ["N", 0.059, 0.0721, 0.3642], ["O", 0.0853, 0.6582, 0.4586], ["O", 0.3504, 0.6946, 0.9817], ["O", 0.8021, 0.9123, 0.2097], ["Si", 0.5374, 0.0892, 0.3961], ["Si", 0.8208, 0.5554, 0.0583], ["O", 0.7387, 0.6402, 0.9921], ["Si", 0.0762, 0.7945, 0.7721], ["O", 0.1252, 0.6898, 0.0227], ["O", 0.0771, 0.8424, 0.3547], ["O", 0.8692, 0.4495, 0.9836], ["N", 0.2053, 0.7514, 0.8267], ["O", 0.9846, 0.2675, 0.0636], ["O", 0.5531, 0.2229, 0.4031], ["O", 0.8681, 0.2534, 0.885], ["O", 0.1137, 0.3237, 0.6666], ["O", 0.5376, 0.7151, 0.0822], ["Si", 0.7443, 0.9449, 0.331], ["Si", 0.0879, 0.3678, 0.5454], ["Si", 0.105, 0.2059, 0.3428], ["Si", 0.2532, 0.6163, 0.2423], ["O", 0.0148, 0.7192, 0.6839], ["O", 0.464, 0.1508, 0.8142], ["Si", 0.9199, 0.2373, 0.1773], ["Si", 0.3353, 0.1029, 0.8377], ["O", 0.0775, 0.4838, 0.067], ["Si", 0.5086, 0.349, 0.3607], ["O", 0.7929, 0.7056, 0.7517], ["Si", 0.8338, 0.4412, 0.6177], ["O", 0.282, 0.5868, 0.3663], ["O", 0.4026, 0.0715, 0.3651], ["O", 0.7426, 0.8894, 0.8689], ["Si", 0.6078, 0.5413, 0.5013], ["Ti", 0.5868, 0.1557, 0.8974], ["O", 0.9055, 0.0001, 0.7818], ["Si", 0.0559, 0.6126, 0.1101], ["O", 0.1309, 0.2692, 0.4564], ["N", 0.9405, 0.3863, 0.5209], ["O", 0.5252, 0.6231, 0.5881], ["O", 0.9781, 0.8223, 0.8685], ["O", 0.5757, 0.7114, 0.8642], ["O", 0.9112, 0.5359, 0.6709], ["O", 0.6289, 0.8515, 0.6405], ["Si", 0.2293, 0.6616, 0.932], ["O", 0.2303, 0.5245, 0.9106], ["O", 0.6391, 0.0371, 0.3109], ["O", 0.7393, 0.5047, 0.1605], ["Si", 0.8766, 0.9194, 0.8852], ["Si", 0.3175, 0.0811, 0.2648], ["Si", 0.0341, 0.7135, 0.3477], ["O", 0.7159, 0.4903, 0.5716], ["O", 0.5569, 0.0129, 0.5054], ["O", 0.8412, 0.7124, 0.5458], ["Ti", 0.3115, 0.3531, 0.1719], ["O", 0.1713, 0.4729, 0.5273], ["O", 0.7823, 0.3687, 0.7213], ["O", 0.1455, 0.8918, 0.7001], ["O", 0.3216, 0.9799, 0.7817], ["Si", 0.4189, 0.0213, 0.0461]]}, "run_times": ["r²SCAN and HSE06 on the channel's crystal in our DFT code (4 atoms): 11 s on 16 vCPUs (Intel Xeon).", "melt, quench and vibrations of the glass with PET-MAD, 6 runs (116 atoms): 2,760 to 3,113 s each on 4 vCPUs (AMD EPYC).", "r²SCAN relaxation of the glass in our DFT code, 6 runs (116 atoms): 142 to 260 s each on 16 vCPUs (AMD EPYC).", "levels of the glass in our DFT code, once with HSE06 and twice with dielectric-dependent PBE0, 6 runs (116 atoms): 180 to 379 s each on 16 vCPUs (AMD EPYC, Intel Xeon).", "melt and quench of the insulator on the channel with PET-MAD, 10 runs (296 atoms): 544 to 1,704 s each on 16 vCPUs (AMD EPYC, Intel Xeon).", "r²SCAN relaxation of the stack in our DFT code, 10 runs (386 atoms): 368 to 1,121 s each on 16 vCPUs (AMD EPYC, Intel Xeon)."]}